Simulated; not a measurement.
{"subject": "A step of wet etching: the Si–Si bond of Si(SiH₃)₂F–SiH₃, attacked in water by H₂O₂ with NH₃, as an oxidant, with 3 further water molecules", "context": "The cluster is a free molecule that stands for one site of silicon, with no lattice to hold it. The etchant is met in the SC-1 clean. Clusters and etchants are crossed systematically, so this needn't be a workable etch, and one step's rate isn't a film's etch rate.", "cluster_smiles": "F[Si:1]([SiH3])([SiH3])[SiH3:2]", "etchant_smiles": "[OH:3][OH:4].N", "numbered_atoms": "1 is the centre, 2 leaves it, and 3 or an atom like it attacks, and parts from 4. Protons on N, O, S and halogens are free to move, so the names are of the starting forms.", "total_charge": 0, "method": {"search": "A learned potential (OrbMol-v2), with a correction for the solvent that we fitted to DFT, searched at random for the complexes, intermediates and saddles, with protons passing directly or by way of the other molecules. It kept only paths on which the named etchant breaks the named bond, though a water may bind the centre too, and which leave the cluster's other bonds whole. So an attack by another of the molecules, on another bond or on a capping group may be faster. Most of that search ran on a quicker network that we taught to copy the potential, which then refined the lowest. All structures are closed shells, so no path by way of radicals, or of the solid's own electrons and holes, was searched.", "structures_and_vibrations": "B3LYP-D4 in PySCF, in a C-PCM continuum of water with SMD's radii (but at least 2 Å for metals), then converged the lowest candidates, followed each saddle downhill to both its ends by relaxations in short steps, and gave the vibrations, by differences of its forces. Its basis is def2-SVP on H to F, and def2-TZVP on heavier atoms without the main groups' f functions, with diffuse functions on N, chalcogens and halogens. Every structure, vibration and energy here is from DFT or beyond. ", "energies": "Final energies are single points by PySCF, in the def2-TZVPD basis with density fitting, in SMD's continuum of water at 25 °C, with SMD18's radii for Br and I and at least 2 Å for each metal. Elements past Kr have def2's scalar-relativistic core potentials, and there is no other relativity, no spin–orbit coupling and no counterpoise correction. The second continuum is C-PCM, with 1.2 times the van der Waals radii (1.32 Å for H, and at least 2.4 Å for metals) and no surface tensions. The values in a vacuum are on the same structures. There most ions with two or more negative charges don't bind their last electrons, which only the basis holds in. CCSD(T) is a composite estimate of its basis limit in a vacuum, with ωB97M-V's solvation energy added: Hartree–Fock in quadruple zeta, MP2's correlation extrapolated from triple and quadruple zeta (both by PySCF), and Psi4's DLPNO-CCSD(T) less its local MP2 in triple zeta, with its normal cut-offs, but for a tight one on pairs and looser ones on triples. The bases are jun-cc-pV(n+d)Z for H, B to F and Al to Cl, cc-pwCVnZ for the d block, and aug-cc-pwCVnZ less its highest diffuse shell for the heavier p block, with core potentials from Cu on. The d block's outer cores and the heavier p block's d shells are correlated, and other cores are frozen. On 14 small reactions of ours, the local approximation was 0.014 eV (0.6% of their mean size) from canonical CCSD(T) on average, and at most 0.04 eV (3%), and bound every complex a little too weakly.", "charges_and_bond_orders": "Charges, Wiberg's bond orders (both in intrinsic atomic orbitals) and frontier levels are ωB97M-V's in SMD. Atoms are numbered by their lines in that point's own structure, and angles are in degrees.", "free_energies": "A free energy adds to each method's energy the zero-point and thermal terms of a rigid rotor and harmonic oscillator, with Grimme's free-rotor entropy for soft modes, at 1 mol/L. Each state is the lowest arrangement that was found for it, with no symmetry number or entropy of conformers, so values are for one bond. Changes of conformer and of hydrogen bonds, the moves of protons away from an intermediate's centre or within the reactants' and products' complexes, and a metal's uptake of water are all taken to be fast.", "barriers_and_rates": "The barrier is the largest rise in free energy along the path, from the separate reactants, their complex, or any intermediate that is reached before that rise's top. B3LYP-D4, with estimated thermal terms, judges which minima off the path are so reached. But where such a minimum seemed deep enough to raise the barrier, and its way in lay within about 30 kJ/mol of that top, ωB97M-V at 25 °C settles it for all methods. Every method's barrier is along the path that is lowest by ωB97M-V, which needn't be its own lowest. Rates are Eyring's, with no tunnelling or recrossing. The continuum is that of pure water at 25 °C at every temperature, which is a rough stand-in for a hot or concentrated bath, and its own entropy is counted in the energy. Bringing molecules together costs a gas's entropy here, so a barrier from the separate reactants probably grows too fast with temperature, by roughly 15 kJ/mol in 100 K, and these rates give no reliable activation energy."}, "known_errors": "These calculations missed their check against measurements, in every method. On 31 measured rates of molecules in water, ωB97M-V's barriers are 13 kJ/mol (17%) off on average, which is over a hundredfold in rate. It orders 49 of 53 clearly different pairs of molecules' rates rightly, but its differences are about as far off as the measured ones are large. Against 19 etch rates of Si, Ge and their compounds, each taken as one site's barrier, it's 27 kJ/mol (30%) off, and orders only 16 of 21 clear pairs rightly, so it doesn't predict selectivities. Its 22 activation energies are 30 kJ/mol (51%) too low on average. No molecule tested an oxidation, fluoride's attack on Si, or any bond of Si or Ge but Si–O, and nothing tested HfO₂, ZrO₂, a low-k film or any III–V compound but AlN. For Si–Si and Si–H bonds, ωB97M-V's barriers are 4 kJ/mol (5%) off on average against five etch rates of silicon, in baths with no oxidant. In our oxidations by peroxides, ωB97M-V is on average 14 kJ/mol (about 12% of the barrier) above CCSD(T) at 100 highest saddles whose O–O is over 1.7 Å, by up to 49, but on average level with it at 292 shorter ones. So a barrier with a long O–O is probably too high, and its choice between two mechanisms with unlike O–O lengths is unreliable. The products' complex is the lowest oxidised form that was found, which may lie further steps beyond the last saddle. In our own tests, three new searches in place of the one, with an earlier and less thorough way of following them up, moved 102 barriers by 4 kJ/mol (6%) on average, 13 of them by over 10, and by at most 26. Converging and vibrating the structures again in a triple-zeta basis on every atom moved 21 smaller cases' barriers by 1.2 kJ/mol (1.4%) on average, and by at most 4. The forces leave out the grid's response. Adding it, on a finer grid, moved 34 structures' free energies by 0.3 kJ/mol on average (0.4% of a typical barrier), and by at most 3.", "separate_reactants": {"about": "The zero of every level is the cluster alone at 1 mol/L, and the etchant together with its waters at 1 mol/L, each in the continuum. That leaves out the coming together of NH₃ and H₂O₂ from a dilute bath, whose free energy is +3 kJ/mol by ωB97M-V at 1 mol/L, from three waters round each.", "cluster": {"centre": "Si2", "centre's_charge": 0.55, "centre's_neighbours": [{"atoms": "Si2–Si5", "group": "SiH₃, which leaves", "length_ang": 2.353, "bond_order": 0.97, "charge": 0.38}, {"atoms": "Si2–F1", "group": "F", "length_ang": 1.655, "bond_order": 0.59, "charge": -0.59, "hydrogen_bonds_accepted": 0, "angle_from_the_leaving_atom": 108}, {"atoms": "Si2–Si3", "group": "SiH₃", "length_ang": 2.353, "bond_order": 0.97, "charge": 0.38, "angle_from_the_leaving_atom": 111}, {"atoms": "Si2–Si4", "group": "SiH₃", "length_ang": 2.353, "bond_order": 0.97, "charge": 0.38, "angle_from_the_leaving_atom": 111}], "highest_filled_eV": -9.659, "lowest_empty_eV": 0.557}, "etchant_with_its_waters": {"molecules": "H₂O₂ + NH₃ + 3 H₂O", "highest_filled_eV": -10.094}}, "mechanism": "oxidation in several steps", "lowest_path_found": [{"point": "the reactants' complex", "molecules": "Si₄H₉F + H₂O₂ + NH₃ + 3 H₂O", "free_energy_at_25_C_kJ_per_mol": {"ωB97M-V": 22.6, "PBE0-D3(BJ)": 29.6, "r²SCAN-D4": 24.5, "LC-ωPBE-D3(BJ)": 26.4, "ωB97M-V in C-PCM": 27.5}, "energy_without_thermal_terms_by_ωB97M-V_kJ_per_mol": -34.1, "centre": "Si2", "centre's_charge": 0.54, "centre's_neighbours": [{"atoms": "Si2–Si5", "group": "SiH₃, which leaves", "length_ang": 2.355, "bond_order": 0.97, "charge": 0.4}, {"atoms": "Si2–F1", "group": "F", "length_ang": 1.682, "bond_order": 0.54, "charge": -0.62, "hydrogen_bonds_accepted": 0, "angle_from_the_leaving_atom": 101}, {"atoms": "Si2–Si3", "group": "SiH₃", "length_ang": 2.356, "bond_order": 0.97, "charge": 0.39, "angle_from_the_leaving_atom": 117}, {"atoms": "Si2–Si4", "group": "SiH₃", "length_ang": 2.356, "bond_order": 0.97, "charge": 0.38, "angle_from_the_leaving_atom": 116}], "imaginary_modes_counted_as_real_per_cm": ["43i"]}, {"point": "saddle 1", "what": "Between the two ends of its descents, Si2–O7 forms and H22 moves from O7 to N8.", "unstable_mode_per_cm": "329i", "that_mode_mostly_changes": ["N8–H22", "O7–H22"], "free_energy_at_25_C_kJ_per_mol": {"ωB97M-V": 22.2, "PBE0-D3(BJ)": 27.9, "r²SCAN-D4": 20.5, "LC-ωPBE-D3(BJ)": 24.6, "ωB97M-V in C-PCM": 27.5}, "energy_without_thermal_terms_by_ωB97M-V_kJ_per_mol": -32.7, "note": "By ωB97M-V, with the thermal terms, it lies under a neighbouring minimum, and so is no barrier from that side.", "centre": "Si2", "centre's_charge": 0.54, "centre's_neighbours": [{"atoms": "Si2–Si5", "group": "SiH₃, which leaves", "length_ang": 2.352, "bond_order": 0.97, "charge": 0.4}, {"atoms": "Si2–F1", "group": "F", "length_ang": 1.701, "bond_order": 0.5, "charge": -0.64, "hydrogen_bonds_accepted": 0, "angle_from_the_leaving_atom": 99}, {"atoms": "Si2–Si3", "group": "SiH₃", "length_ang": 2.353, "bond_order": 0.97, "charge": 0.39, "angle_from_the_leaving_atom": 118}, {"atoms": "Si2–Si4", "group": "SiH₃", "length_ang": 2.354, "bond_order": 0.96, "charge": 0.38, "angle_from_the_leaving_atom": 117}, {"atoms": "Si2–O7", "group": "OH(O)", "length_ang": 2.427, "bond_order": 0.16, "charge": -0.44, "hydrogen_bonds_accepted": 1, "angle_from_the_leaving_atom": 81}], "other_changing_bonds": [{"atoms": "O7–H22", "length_ang": 1.149, "bond_order": 0.49}, {"atoms": "N8–H22", "length_ang": 1.369, "bond_order": 0.37}]}, {"point": "intermediate 1", "what": "an adduct", "molecules": "Si₄H₁₀O₂F⁻ + NH₄⁺ + 3 H₂O", "free_energy_at_25_C_kJ_per_mol": {"ωB97M-V": 1.9, "PBE0-D3(BJ)": 10.3, "r²SCAN-D4": 2.2, "LC-ωPBE-D3(BJ)": 6.2, "ωB97M-V in C-PCM": 7.5}, "energy_without_thermal_terms_by_ωB97M-V_kJ_per_mol": -66.7, "centre": "Si2", "centre's_charge": 0.6, "centre's_neighbours": [{"atoms": "Si2–Si5", "group": "SiH₃, which leaves", "length_ang": 2.354, "bond_order": 0.94, "charge": 0.36}, {"atoms": "Si2–F1", "group": "F", "length_ang": 1.802, "bond_order": 0.39, "charge": -0.68, "hydrogen_bonds_accepted": 0, "angle_from_the_leaving_atom": 89}, {"atoms": "Si2–Si3", "group": "SiH₃", "length_ang": 2.355, "bond_order": 0.95, "charge": 0.36, "angle_from_the_leaving_atom": 120}, {"atoms": "Si2–Si4", "group": "SiH₃", "length_ang": 2.361, "bond_order": 0.93, "charge": 0.34, "angle_from_the_leaving_atom": 121}, {"atoms": "Si2–O7", "group": "O(O)", "length_ang": 1.894, "bond_order": 0.42, "charge": -0.52, "hydrogen_bonds_accepted": 2, "angle_from_the_leaving_atom": 93}]}, {"point": "saddle 2", "what": "Between the two ends of its descents, Si5–O7 forms, Si2–Si5 breaks, O6–O7 breaks and H25 moves from N8 to O6.", "unstable_mode_per_cm": "393i", "that_mode_mostly_changes": ["O6–O7", "Si5–O7"], "free_energy_at_25_C_kJ_per_mol": {"ωB97M-V": 33.3, "PBE0-D3(BJ)": 25.5, "r²SCAN-D4": -2.0, "LC-ωPBE-D3(BJ)": 52.1, "ωB97M-V in C-PCM": 37.9}, "energy_without_thermal_terms_by_ωB97M-V_kJ_per_mol": -31.8, "centre": "Si2", "centre's_charge": 0.78, "centre's_neighbours": [{"atoms": "Si2–Si5", "group": "SiH₃, which leaves", "length_ang": 2.487, "bond_order": 0.68, "charge": 0.26}, {"atoms": "Si2–F1", "group": "F", "length_ang": 1.743, "bond_order": 0.42, "charge": -0.63, "hydrogen_bonds_accepted": 1, "angle_from_the_leaving_atom": 164}, {"atoms": "Si2–Si3", "group": "SiH₃", "length_ang": 2.355, "bond_order": 0.92, "charge": 0.32, "angle_from_the_leaving_atom": 92}, {"atoms": "Si2–Si4", "group": "SiH₃", "length_ang": 2.355, "bond_order": 0.92, "charge": 0.32, "angle_from_the_leaving_atom": 94}, {"atoms": "Si2–O7", "group": "O(O)", "length_ang": 1.73, "bond_order": 0.63, "charge": -0.56, "hydrogen_bonds_accepted": 1, "angle_from_the_leaving_atom": 72}], "other_changing_bonds": [{"atoms": "Si5–O7", "length_ang": 2.562, "bond_order": 0.14}, {"atoms": "O6–O7", "length_ang": 1.612, "bond_order": 0.82}]}, {"point": "the products' complex", "molecules": "Si₄H₁₀O₂F⁻ + NH₄⁺ + 3 H₂O", "free_energy_at_25_C_kJ_per_mol": {"ωB97M-V": -499.5, "PBE0-D3(BJ)": -468.7, "r²SCAN-D4": -486.6, "LC-ωPBE-D3(BJ)": -489.0, "ωB97M-V in C-PCM": -497.3}, "energy_without_thermal_terms_by_ωB97M-V_kJ_per_mol": -578.2, "centre": "Si2", "centre's_charge": 1.11, "centre's_neighbours": [{"atoms": "Si2–Si5", "group": "SiH₃(O), which leaves", "length_ang": 3.041, "bond_order": 0, "charge": 1.01}, {"atoms": "Si2–F1", "group": "F", "length_ang": 1.813, "bond_order": 0.4, "charge": -0.66, "hydrogen_bonds_accepted": 0}, {"atoms": "Si2–Si3", "group": "SiH₃", "length_ang": 2.362, "bond_order": 0.91, "charge": 0.3}, {"atoms": "Si2–Si4", "group": "SiH₃", "length_ang": 2.356, "bond_order": 0.91, "charge": 0.31}, {"atoms": "Si2–O6", "group": "OH", "length_ang": 1.818, "bond_order": 0.49, "charge": -0.87, "hydrogen_bonds_accepted": 2}, {"atoms": "Si2–O7", "group": "O(Si)", "length_ang": 1.701, "bond_order": 0.66, "charge": -0.99, "hydrogen_bonds_accepted": 1}]}], "barrier": {"at_25_C_kJ_per_mol": {"ωB97M-V": 33.3, "PBE0-D3(BJ)": 29.6, "r²SCAN-D4": 24.5, "LC-ωPBE-D3(BJ)": 52.1, "ωB97M-V in C-PCM": 37.9}, "range_over_the_methods_kJ_per_mol": 27.6, "that_range_as_percent_of_ωB97M-V's_barrier": 83, "by_ωB97M-V_it_runs": "from the separate reactants to saddle 2", "its_parts_by_ωB97M-V_kJ_per_mol": {"energy_in_a_vacuum": -8.2, "the_continuum": -23.6, "zero_point_energy": 7.5, "thermal_enthalpy": -0.5, "minus_T_times_entropy": 58.2}, "the_same_rise_by_the_structures'_B3LYP-D4_kJ_per_mol": 34.4}, "rates": [{"celsius": 25, "barrier_by_ωB97M-V_kJ_per_mol": 33.3, "log10_of_the_rate_per_second_with_1_mol_per_L_of_etchant_with_its_parts_together": {"ωB97M-V": 7.0, "PBE0-D3(BJ)": 7.6, "r²SCAN-D4": 8.5, "LC-ωPBE-D3(BJ)": 3.7, "ωB97M-V in C-PCM": 6.2}}, {"celsius": 80, "barrier_by_ωB97M-V_kJ_per_mol": 44.1, "log10_of_the_rate_per_second_with_1_mol_per_L_of_etchant_with_its_parts_together": {"ωB97M-V": 6.3, "PBE0-D3(BJ)": 7.1, "r²SCAN-D4": 7.8, "LC-ωPBE-D3(BJ)": 3.6, "ωB97M-V in C-PCM": 5.7}}], "net_reaction": {"about": "That bond's reaction with the neutral reagent, between separate molecules in the continuum with no explicit water, each at 1 mol/L but for water, which is pure. The path's own products may differ from these, as by taking up water. Against eight measured equilibria, ωB97M-V's net reactions are 28 kJ/mol (109%) too favourable for the four in which HF replaces a borate's OH, and 6 (47%) off on average for the rest.", "smiles": "F[Si]([SiH3])([SiH3])[SiH3] + OO >> F[Si]([SiH3])([SiH3])O[SiH3] + O", "free_energy_at_25_C_kJ_per_mol": {"ωB97M-V": -517.8, "PBE0-D3(BJ)": -490.4, "r²SCAN-D4": -504.8, "LC-ωPBE-D3(BJ)": -506.5, "CCSD(T)": -526.7, "ωB97M-V in C-PCM": -520.0}, "energy_without_thermal_terms_by_ωB97M-V_kJ_per_mol": -533.5}, "starts_in_the_search": 9632, "series": ["Si–SiH₃, with F or SiH₃ on the centre, in which what changes is the number of SiH₃ groups on the centre", "MF with three M′H₃ groups, one of which leaves, in which what changes is the elements M and M′", "Si(SiH₃)₂F–SiH₃ with each etchant"], "structures_ang": {"the separate cluster": ["F -0.665 1.652 -1.387", "Si -0.177 0.442 -0.370", "Si -0.262 -1.583 -1.567", "Si 2.020 0.928 0.317", "Si -1.659 0.408 1.457", "H 0.639 -1.534 -2.748", "H 0.185 -2.668 -0.656", "H -1.647 -1.870 -2.024", "H 2.937 0.975 -0.852", "H 2.462 -0.149 1.241", "H 2.073 2.232 1.028", "H -1.228 -0.676 2.378", "H -1.630 1.705 2.182", "H -3.047 0.138 1.001"], "the reactants' complex": ["F -1.840 3.713 1.179", "Si -1.102 2.242 0.834", "Si 1.003 2.521 1.854", "Si -1.091 2.210 -1.522", "Si -2.584 0.729 1.863", "O 0.354 -0.737 1.501", "O 0.020 -0.095 0.252", "N 2.268 -0.129 -1.039", "O 0.738 -3.275 -1.931", "O 1.232 -3.164 0.755", "O -1.463 -1.803 -1.319", "H 1.062 1.850 3.179", "H 1.216 3.978 2.081", "H 2.118 2.019 1.014", "H -1.983 1.145 -2.051", "H -1.577 3.519 -2.036", "H 0.275 1.978 -2.058", "H -3.896 1.420 2.018", "H -2.120 0.347 3.222", "H -2.804 -0.499 1.064", "H 0.638 -1.654 1.218", "H 0.945 -0.067 -0.270", "H 3.007 -0.571 -0.488", "H 2.606 0.797 -1.308", "H 2.170 -0.676 -1.898", "H -0.111 -2.773 -1.840", "H 0.482 -4.156 -2.243", "H 2.189 -3.190 0.907", "H 1.123 -3.263 -0.225", "H -0.997 -1.169 -0.721", "H -1.877 -1.244 -1.995"], "saddle 1": ["F -1.761 3.585 1.167", "Si -1.025 2.097 0.798", "Si 1.047 2.453 1.857", "Si -1.073 2.187 -1.553", "Si -2.566 0.670 1.856", "O 0.291 -0.686 1.493", "O -0.016 -0.038 0.236", "N 2.173 -0.111 -1.004", "O 0.775 -3.207 -1.931", "O 1.232 -3.101 0.763", "O -1.454 -1.785 -1.311", "H 1.048 1.913 3.243", "H 1.281 3.921 1.960", "H 2.194 1.863 1.124", "H -2.019 1.184 -2.113", "H -1.519 3.535 -1.997", "H 0.265 1.927 -2.147", "H -3.874 1.382 1.936", "H -2.156 0.362 3.252", "H -2.791 -0.606 1.134", "H 0.599 -1.595 1.212", "H 0.987 -0.035 -0.324", "H 2.916 -0.491 -0.413", "H 2.481 0.805 -1.336", "H 2.085 -0.725 -1.818", "H -0.084 -2.722 -1.836", "H 0.536 -4.089 -2.253", "H 2.187 -3.111 0.930", "H 1.140 -3.201 -0.219", "H -1.004 -1.130 -0.721", "H -1.896 -1.250 -1.988"], "intermediate 1": ["F -0.610 0.488 -3.606", "Si -0.483 0.436 -1.810", "Si -2.820 0.663 -1.632", "Si 0.436 -1.732 -1.992", "Si 0.883 2.351 -1.904", "O -0.814 1.440 0.741", "O -0.275 0.267 0.066", "N -1.367 -1.712 1.620", "O 1.131 -2.484 2.706", "O 1.320 2.157 2.322", "O 2.075 -0.306 1.309", "H -3.513 -0.110 -2.703", "H -3.371 0.185 -0.332", "H -3.263 2.079 -1.794", "H 1.753 -1.683 -2.690", "H -0.454 -2.593 -2.822", "H 0.655 -2.447 -0.703", "H 1.646 2.642 -0.659", "H 1.887 2.219 -3.000", "H 0.090 3.575 -2.222", "H -0.046 1.751 1.289", "H -2.034 -1.327 2.295", "H -1.031 -0.953 0.968", "H -1.824 -2.457 1.085", "H -0.531 -2.095 2.121", "H 1.263 -2.333 3.654", "H 1.584 -1.729 2.257", "H 1.812 2.897 1.934", "H 1.826 1.354 2.063", "H 1.270 -0.127 0.758", "H 2.806 -0.417 0.681"], "saddle 2": ["F -1.652 2.382 -0.530", "Si -1.453 0.678 -0.838", "Si -0.752 0.945 -3.071", "Si -3.718 0.138 -0.483", "Si -0.689 -1.688 -0.779", "O 0.237 1.873 1.171", "O -0.262 0.542 0.409", "N 2.566 1.462 -0.314", "O -0.546 -0.615 2.913", "O 3.159 -1.133 0.535", "O 2.118 -1.278 3.053", "H -1.370 2.104 -3.776", "H 0.726 1.162 -3.085", "H -1.023 -0.273 -3.882", "H -3.920 -0.254 0.942", "H -4.674 1.246 -0.771", "H -4.119 -1.028 -1.317", "H -1.489 -2.451 -1.789", "H 0.738 -1.868 -1.183", "H -0.858 -2.427 0.506", "H -0.386 2.519 0.776", "H 2.826 0.486 -0.023", "H 3.358 2.096 -0.168", "H -1.093 -1.412 2.842", "H 1.743 1.772 0.253", "H -0.545 -0.232 2.007", "H 2.313 1.466 -1.308", "H 2.763 -1.229 1.439", "H 2.652 -1.738 -0.027", "H 1.147 -1.088 3.043", "H 2.200 -2.157 3.453"], "the products' complex": ["F -2.111 -0.517 -2.102", "Si -0.800 0.412 -1.261", "Si -2.452 2.064 -0.916", "Si 0.460 0.173 -3.237", "Si -1.757 -2.057 0.236", "O 0.488 1.288 -0.323", "O -0.683 -0.854 -0.130", "N 0.065 0.885 2.381", "O 1.564 -1.422 3.014", "O 1.903 -1.869 0.347", "O 3.100 0.531 -0.317", "H -3.493 1.548 0.022", "H -1.946 3.340 -0.327", "H -3.161 2.422 -2.177", "H 0.868 -1.254 -3.406", "H -0.334 0.528 -4.448", "H 1.710 0.984 -3.288", "H -1.819 -3.099 -0.816", "H -1.251 -2.682 1.483", "H -3.114 -1.518 0.490", "H 0.560 2.224 -0.562", "H 0.360 1.681 2.954", "H 0.590 0.026 2.672", "H -0.939 0.732 2.520", "H 0.246 1.085 1.361", "H 1.732 -1.686 2.072", "H 1.034 -2.142 3.388", "H 2.489 -1.112 0.115", "H 1.010 -1.527 0.125", "H 3.517 0.960 0.445", "H 2.161 0.857 -0.315"]}, "run_times": ["search by a learned potential (OrbMol-v2) plus a model of solvation (31 atoms): 855 s on 32 vCPUs (AMD EPYC).", "convergence of saddles, with the descents to their ends, by B3LYP-D4 in C-PCM water, in PySCF, 2 runs (31 atoms): 783 to 902 s each on 16 vCPUs (AMD EPYC, Intel Xeon).", "relaxation of the lowest candidates by B3LYP-D4 in C-PCM water, in PySCF, 3 runs (31 atoms): 492 to 696 s each on 16 vCPUs (AMD EPYC).", "vibrations by B3LYP-D4 in C-PCM water, in PySCF, 5 runs (31 atoms): 535 to 1,092 s each on 32 vCPUs (AMD EPYC, Intel Xeon).", "search by a learned potential (OrbMol-v2) plus a model of solvation, 3 runs (14 to 17 atoms): 19 to 508 s each on 16 vCPUs (AMD EPYC).", "relaxation of the lowest candidates by B3LYP-D4 in C-PCM water, in PySCF, 5 runs (3 to 17 atoms): 17 to 177 s each on 4 vCPUs (AMD EPYC).", "vibrations by B3LYP-D4 in C-PCM water, in PySCF, 3 runs (14 to 17 atoms): 118 to 146 s each on 16 vCPUs (AMD EPYC, Intel Xeon).", "search by a learned potential (OrbMol-v2) plus a model of solvation, 2 runs (3 to 4 atoms): 10 to 60 s each on 4 vCPUs (AMD EPYC).", "vibrations by B3LYP-D4 in C-PCM water, in PySCF, 2 runs (3 to 4 atoms): 7 to 13 s each on 4 vCPUs (AMD EPYC).", "def2-TZVPD single points in PySCF, in four functionals in SMD water, and in ωB97M-V also in C-PCM and a vacuum, 5 runs (31 atoms): 626 to 780 s each on 8 vCPUs (AMD EPYC, Intel Xeon).", "def2-TZVPD single points in PySCF, in four functionals in SMD water, and in ωB97M-V also in C-PCM and a vacuum, 5 runs (3 to 17 atoms): 18 to 166 s each on 4 vCPUs (AMD EPYC)."]}